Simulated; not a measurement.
{"material": "amorphous As₃₀Sb₂₄Te₂₆Se₂₀", "nominal_atomic_percent": {"As": 30.0, "Sb": 24.0, "Se": 20.0, "Te": 26.0}, "how_its_cells_were_made": "A learned potential (a NEP) cooled 6 melts of about 100 atoms (starting temperature 1200 K) at 0.7 K/ps, under 0.3 GPa, and another, PET-MAD, annealed them. VASP, in r²SCAN+rVV10 without spin, then relaxed each glass's atoms and volume at 0 K. The melts were cooled under a load, which was chosen to bring six trial glasses near their measured densities. So fast a quench leaves more disorder than a real glass has, and the composition may really crystallise or unmix.", "cell": "Number 4 of 6. One cell's values scatter about the glass's.", "atoms_in_the_cell": {"As": 30, "Sb": 24, "Se": 20, "Te": 26}, "structure": {"method": "A learned potential's quench, last relaxed in r²SCAN+rVV10 by our DFT code.", "cubic_cell_side_angstrom": 14.618, "positions_angstrom": {"As": [[8.68, 5.37, 3.48], [5.05, 13.58, 1.7], [11.98, 9.3, 7.33], [12.74, 5.5, 0.32], [2.46, 1.62, 0.18], [4.95, 4.47, 13.89], [13.71, 14.53, 2.88], [8.36, 4.8, 1.08], [10.65, 10.23, 9.24], [6.1, 3.83, 1.39], [9.94, 7.37, 2.72], [10.46, 13.89, 4.07], [6.81, 3.35, 4.71], [5.23, 5.22, 5.12], [11.48, 3.88, 7.48], [7.5, 10.78, 0.77], [13.31, 8.44, 12.52], [10.03, 2.55, 5.95], [7.23, 14.4, 5.03], [0.76, 9.47, 13.5], [14.16, 6.13, 13.02], [10.8, 5.89, 6.19], [5.36, 11.15, 1.92], [10.71, 4.26, 4.29], [6.63, 2.06, 10.8], [14.1, 10.39, 7.96], [8.46, 5.84, 6.92], [9.6, 11.94, 12.97], [11.5, 14.18, 1.81], [7.93, 3.45, 6.93]], "Sb": [[2.63, 13.6, 2.8], [1.28, 10.69, 11.19], [14.17, 11.08, 1.25], [5.74, 14.15, 8.2], [13.52, 6.46, 3.7], [2.07, 4.39, 2.8], [6.05, 11.43, 4.82], [1.97, 7.05, 13.95], [9.48, 7.85, 13.02], [7.95, 7.47, 0.89], [9.11, 9.04, 4.65], [3.56, 10.73, 14.54], [9.08, 6.21, 9.53], [5.12, 7.77, 11.76], [13.65, 2.97, 0.82], [0.66, 10.12, 5.47], [14.06, 3.57, 6.61], [13.78, 0.82, 9.76], [3.67, 9.81, 8.39], [9.34, 13.48, 10.74], [12.44, 14.24, 13.32], [12.57, 4.34, 11.18], [2.29, 6.35, 7.45], [2.79, 2.57, 11.14]], "Se": [[8.76, 0.89, 3.52], [5.44, 1.38, 5.23], [13.48, 12.26, 3.58], [7.99, 12.98, 14.48], [13.26, 9.04, 4.21], [2.65, 8.39, 5.77], [4.75, 2.54, 9.4], [13.82, 1.69, 12.54], [8.32, 10.16, 12.1], [3.92, 13.5, 14.22], [2.84, 6.51, 11.54], [4.85, 8.24, 14.35], [3.46, 1.69, 2.33], [14.2, 6.18, 6.26], [14.26, 3.48, 3.36], [0.08, 13.24, 14.56], [1.17, 6.9, 2.58], [2.05, 10.77, 2.13], [3.86, 10.52, 11.04], [1.68, 4.0, 0.14]], "Te": [[6.24, 11.34, 7.82], [0.7, 8.52, 9.42], [6.33, 13.99, 10.96], [4.93, 5.86, 2.54], [11.61, 8.96, 14.48], [4.92, 7.27, 8.51], [2.47, 13.43, 8.44], [10.84, 2.03, 1.22], [4.81, 1.92, 13.18], [12.45, 0.8, 5.1], [10.76, 4.78, 13.37], [10.76, 11.61, 7.03], [8.51, 14.49, 7.38], [3.09, 3.98, 5.96], [11.85, 6.63, 9.6], [1.7, 14.47, 10.93], [8.47, 8.83, 8.69], [10.57, 2.56, 9.89], [0.07, 14.28, 7.03], [9.73, 1.16, 12.32], [6.78, 5.33, 12.27], [0.59, 3.82, 9.19], [6.31, 8.61, 4.75], [3.46, 12.56, 5.34], [12.52, 12.97, 10.72], [9.11, 11.25, 2.85]]}}, "density": {"method": "The volume that VASP's r²SCAN+rVV10 gave after the learned potential's quench.", "known_error": "It was about 4% under the measured density in 32 chalcogenide glasses and films.", "g_per_cm3": 5.35}, "thermal_conductivity": {"method": "Calculated by the harmonic theory of Allen and Feldman, in r²SCAN+rVV10 without spin, by our plane-wave PAW DFT code. That relaxed the cell's atoms again at its volume, to 0.003 eV/Å, and found its force constants by perturbation theory, at 300 eV and Γ. They were interpolated to 4×4×4 wavevectors, with the long-ranged forces of the Born charges. A mode's diffusivity sums its couplings to the others by the heat flux, and we gave that sum's delta function a Gaussian's standard deviation of 0.32 meV, which is four spacings of the lower half of the modes. The modes have Bose–Einstein statistics, and the structure is frozen at every temperature. Anharmonicity, the long free paths of sound waves, any electrons' heat and a film's interfaces are left out.", "known_error": "It usually reads low, and it failed its check on changes. For about 35 chalcogenide glasses and films at room temperature, it gave a median of about 0.75 of the measured value, and 0.6 to 1.15 for eight in ten. Most bulk selenides read about 0.7, as did Ge₂Sb₂Te₅, the best-measured film, while one laboratory's films and two Te-rich glasses mostly read high. It followed the changes among bulk Ge–Ga–Se glasses, but among like tellurides it did worse than assuming none. Other temperatures are unchecked, and many such glasses soften or crystallise below 600 K.", "cautions": ["Some of these results are doubtful; see the notes after them."], "at_300_k_w_per_m_k": 0.165, "along_x_y_and_z_at_300_k_w_per_m_k": [0.156, 0.157, 0.183], "by_temperature_w_per_m_k": {"100 K": 0.154, "150 K": 0.161, "200 K": 0.163, "250 K": 0.165, "300 K": 0.165, "400 K": 0.166, "500 K": 0.166, "600 K": 0.167}, "notes_on_the_results": {"cautions": ["In this cell, some interpolated modes away from Γ are imaginary, and are left out.", "In this cell, halving or doubling the Gaussian changes the value at 100 K by 11%."]}}, "dielectric_response": {"method": "Perturbation theory in r²SCAN+rVV10 by our DFT code, on one shifted k-point, with the ions' part from the harmonic modes at Γ. One soft mode can dominate that part in a cell.", "known_error": "These weren't checked against measurements, and defect levels in a quenched cell's gap can inflate them. In 99 chalcogenide cells the electronic constant was a median 6% above that of a method in VASP, and the static one 9%. In this cell, the program warned that the k-points may be too few for this response.", "electronic_dielectric_constant": 15.0, "static_dielectric_constant": 34.3, "mean_born_charges_e": {"As": 0.27, "Sb": 3.13, "Se": -2.25, "Te": -1.47}}, "run_times": ["r²SCAN+rVV10 relaxation, perturbation theory with a field and Allen–Feldman sums in our DFT code (100 atoms): 1,100 s on 16 vCPUs (AMD EPYC)."]}